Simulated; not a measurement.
{"formula": "C20H18", "space_group": "C2", "property": "electric field gradients and quadrupole couplings", "method": {"name": "r²SCAN+rVV10", "program": "dft", "known_error": "In our tests on 74 crystals, 83 quadrupole couplings of various elements lay typically 10% from the measured ones, and within 25% four times in five, though small ones can be far off."}, "notes": ["The gradients are for atoms at rest. Vzz is the tensor's principal value of largest size. A coupling is the size of eQVzz/h, for the isotope's tabulated quadrupole moment Q (Stone, IAEA, INDC(NDS)-0833, 2021). A site's number counts its element's sites in the structure's order.", "Our tests had no ²H. Where water or a CH₃, NH₃ or NH₄ group turns, a measured coupling is an average, and can be far smaller.", "The remaining notes are on the crystal's structure and ground state.", "In a crystal of molecules, the gap in r²SCAN+rVV10 was typically 35 to 45% narrower than by G₀W₀ in our tests."], "structure": {"cell": {"a": 11.906, "b": 4.553, "c": 13.046, "beta": 110.96}, "sites": [["C", "4c", 0.0039, 0, 0.3807], ["C", "4c", 0.0516, 0.2048, 0.4766], ["C", "4c", 0.113, 0.9346, 0.6455], ["C", "4c", 0.1136, 0.0727, 0.1517], ["C", "4c", 0.1396, 0.5839, 0.8008], ["C", "4c", 0.1639, 0.0897, 0.5697], ["C", "4c", 0.1633, 0.9036, 0.0901], ["C", "4c", 0.1879, 0.7533, 0.7367], ["C", "4c", 0.1874, 0.2449, 0.2374], ["C", "4c", 0.2129, 0.4117, 0.886], ["H", "4c", 0.0173, 0.0695, 0.134], ["H", "4c", 0.0433, 0.5846, 0.7827], ["H", "4c", 0.0601, 0.9234, 0.3365], ["H", "4c", 0.0675, 0.4239, 0.4495], ["H", "4c", 0.1072, 0.7643, 0.0242], ["H", "4c", 0.1477, 0.3758, 0.285], ["H", "4c", 0.1744, 0.2808, 0.9346], ["H", "4c", 0.2181, 0.9442, 0.539], ["H", "4c", 0.2228, 0.2702, 0.6133]], "relaxed_in": "r²SCAN+rVV10", "starting_structure": "a measured one from the Crystallography Open Database"}, "values": {"sites": {"C1": {"Vzz_1e21_V_per_m2": 2.38, "asymmetry": 0.58}, "C2": {"Vzz_1e21_V_per_m2": -0.65, "asymmetry": 0.47}, "C3": {"Vzz_1e21_V_per_m2": 2.47, "asymmetry": 0.64}, "C4": {"Vzz_1e21_V_per_m2": 2.88, "asymmetry": 0.18}, "C5": {"Vzz_1e21_V_per_m2": 2.74, "asymmetry": 0.22}, "C6": {"Vzz_1e21_V_per_m2": 0.56, "asymmetry": 0.4}, "C7": {"Vzz_1e21_V_per_m2": 2.85, "asymmetry": 0.18}, "C8": {"Vzz_1e21_V_per_m2": 2.78, "asymmetry": 0.26}, "C9": {"Vzz_1e21_V_per_m2": 2.7, "asymmetry": 0.21}, "C10": {"Vzz_1e21_V_per_m2": 3.05, "asymmetry": 0.09}, "H1": {"Vzz_1e21_V_per_m2": 2.88, "asymmetry": 0.06, "Vzz_axis": "towards a neighbouring C", "isotope": "2H", "quadrupole_coupling_size_MHz": 0.199, "highest_NQR_line_MHz": 0.152}, "H2": {"Vzz_1e21_V_per_m2": 2.9, "asymmetry": 0.07, "Vzz_axis": "towards a neighbouring C", "isotope": "2H", "quadrupole_coupling_size_MHz": 0.2, "highest_NQR_line_MHz": 0.154}, "H3": {"Vzz_1e21_V_per_m2": 2.9, "asymmetry": 0.05, "Vzz_axis": "towards a neighbouring C", "isotope": "2H", "quadrupole_coupling_size_MHz": 0.2, "highest_NQR_line_MHz": 0.153}, "H4": {"Vzz_1e21_V_per_m2": 2.69, "asymmetry": 0.01, "Vzz_axis": "towards a neighbouring C", "isotope": "2H", "quadrupole_coupling_size_MHz": 0.186, "highest_NQR_line_MHz": 0.14}, "H5": {"Vzz_1e21_V_per_m2": 2.9, "asymmetry": 0.06, "Vzz_axis": "towards a neighbouring C", "isotope": "2H", "quadrupole_coupling_size_MHz": 0.2, "highest_NQR_line_MHz": 0.153}, "H6": {"Vzz_1e21_V_per_m2": 2.9, "asymmetry": 0.07, "Vzz_axis": "towards a neighbouring C", "isotope": "2H", "quadrupole_coupling_size_MHz": 0.201, "highest_NQR_line_MHz": 0.154}, "H7": {"Vzz_1e21_V_per_m2": 2.86, "asymmetry": 0.06, "Vzz_axis": "towards a neighbouring C", "isotope": "2H", "quadrupole_coupling_size_MHz": 0.198, "highest_NQR_line_MHz": 0.151}, "H8": {"Vzz_1e21_V_per_m2": 2.74, "asymmetry": 0.02, "Vzz_axis": "towards a neighbouring C", "isotope": "2H", "quadrupole_coupling_size_MHz": 0.189, "highest_NQR_line_MHz": 0.143}, "H9": {"Vzz_1e21_V_per_m2": 2.69, "asymmetry": 0.02, "Vzz_axis": "towards a neighbouring C", "isotope": "2H", "quadrupole_coupling_size_MHz": 0.186, "highest_NQR_line_MHz": 0.14}}}, "ground_state": {"method": "r²SCAN+rVV10", "program": "dft", "energy_above_hull_meV_per_atom": 155, "magnetic_order": "none"}, "notes_on_the_results": {"notes": ["The remaining notes are on the crystal's structure and ground state.", "Its volume ends 5% smaller than in the measured structure from which it began. The calculation leaves out thermal and zero-point expansion."]}, "run_times": {"this_property": ["r²SCAN+rVV10 single point with electric field gradients (38 atoms, 128 k-points): 21 s on 16 vCPUs (Intel Xeon)."]}}